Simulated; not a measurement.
{"formula": "Hf2SnC", "space_group": "P6_3/mmc", "property": "relaxed structure and ground state", "method": {"name": "B3LYP", "program": "dft", "in_general": "The crystal is relaxed with density functional theory in a plane-wave PAW code, using B3LYP, a hybrid functional that was fitted to molecules, with a fifth of exact exchange, with spin. DFT starts from a learned potential's guess (PET-MAD or PET-OMat) where that lies near the starting structure, and from the starting structure too where the guess goes far. A few collinear magnetic orders are tried wherever a moment survives, and the relaxation keeps the starting symmetry unless such an order lowers it. All this is at 0 K, for perfectly ordered crystals, without zero-point energy, spin–orbit coupling, a Hubbard U or long-range dispersion forces. Here r²SCAN relaxes each crystal first and searches its magnetic orders. B3LYP then relaxes it again on a coarser k-mesh, and its energy is corrected to the usual mesh by the change that r²SCAN shows between the two. In HSE06, where we tested it, that leaves an error of about 2 meV per atom in an insulator, and up to 20 in a metal. Where both functionals give a crystal no moments and a gap of over 0.15 eV, and r²SCAN shows that the coarser mesh displaces its structure, that is corrected in the same way."}, "notes": ["B3LYP began from r²SCAN's result, and ran on a coarser k-mesh. Its energy is corrected to the usual mesh by the change that r²SCAN shows between the two, which in a metal leaves it uncertain by 5 to 20 meV per atom."], "structure": {"cell": {"a": 3.371, "c": 14.551}, "sites": [["Hf", "4f", "1/3", "2/3", 0.5836], ["Sn", "2c", "1/3", "2/3", 0.25], ["C", "2a", 0, 0, 0]], "relaxed_in": "B3LYP", "starting_structure": "a calculated one from the Materials Project", "before_relaxation": {"space_group": "P6_3/mmc", "cell": {"a": 3.327, "c": 14.416}, "sites": [["Hf", "4f", "1/3", "2/3", 0.5844], ["Sn", "2c", "1/3", "2/3", 0.25], ["C", "2a", 0, 0, 0]]}}, "values": {"volume_Å3_per_atom": 17.9, "density_g_per_cm3": 11.31, "formation_energy_eV_per_atom": -0.707, "band_gap_eV": 0.0, "magnetic_order": "none"}, "notes_on_the_results": {"notes": ["Relaxed Hf₂SnC: space group P6_3/mmc, 8 atoms in the primitive cell, 17.90 Å³ per atom, 11.31 g/cm³", "Neighbours: Hf has 3 C at 2.30 Å, 3 Sn at 3.11 Å and 9 Hf (3 at 3.12 and 6 at 3.37 Å). Sn has 6 Hf at 3.11 Å and 6 Sn at 3.37 Å [anticuboctahedron]. C has 6 Hf at 2.30 Å [CHf₆ octahedron, angles 86 to 94°].", "Formation energy: −0.707 eV per atom, from hcp Hf (space group P6_3/mmc), grey Sn (space group Fd-3m) and graphite (space group P6_3/mmc).", "Magnetism: no moments. No lower state with moments came from a search in r²SCAN.", "r²SCAN had relaxed the crystal to 17.32 Å³ per atom.", "Band gap (B3LYP): none, so it is a metal."]}, "run_times": {"this_calculation": ["r²SCAN single point, 7 runs (8 atoms): from 4 s (128 k-points) to 9 s (900 k-points) on 4 vCPUs (AMD EPYC), summing to 47 s.", "r²SCAN relaxation (8 atoms, 363 k-points, 5 steps): 8 s on 4 vCPUs (AMD EPYC).", "r²SCAN relaxation (8 atoms, 900 k-points, 5 steps): 7 s on 16 vCPUs (AMD EPYC).", "B3LYP relaxation (8 atoms, 128 k-points, 6 steps): 4.2 min on 16 vCPUs (AMD EPYC).", "Together these used 74 vCPU-minutes."]}}